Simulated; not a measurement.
{"formula": "Au0.746Rh0.254", "space_group": "Fm-3m", "property": "random alloy", "of": {"alloy": "Au1-xRhx", "x": 0.254}, "method": {"name": "r²SCAN on a special quasirandom cell of 63 atoms, at 0 K and without the entropy of mixing", "program": "The DFT code, and icet 4.0 for the arrangement", "known_error": "In our tests on six alloys of two metals, the mixing energy missed the measured or fitted one by 17 meV per atom on average, and by 48 in Cu–Au."}, "notes": ["Neither end member was found to have moments, and the cell was calculated without spin.", "The distances are means over each shared site's 12 nearest atoms.", "The formation energy is relative to fcc Au and fcc Rh.", "Our list of phases has no other structure of this formula, so none was compared."], "structure": {"cell": {"a": 4.045}, "sites": [[{"Au": 0.746, "Rh": 0.254}, "4a", 0, 0, 0]], "relaxed_in": "r²SCAN", "starting_structure": "one between the relaxed Au and Rh, both begun in the structure of Au, which is a measured one from the Crystallography Open Database"}, "values": {"mixing_energy_meV_per_atom": 108.8, "interaction_parameter_eV_per_shared_site": 0.574, "formation_energy_eV_per_atom": 0.109, "density_g_per_cm3": 17.37, "volume_Å3_per_atom": 16.54, "volume_above_vegards_law_percent": 0.2, "mean_nearest_neighbour_distances_Å": {"Au–Au": 2.88, "Au–Rh": 2.85, "Rh–Rh": 2.77}}, "ground_state": {"method": "r²SCAN", "program": "dft", "energy_above_hull_meV_per_atom": 109}, "notes_on_the_results": {"notes": ["The mixing energy takes the end members on their usual meshes, and would be 111.0 meV per atom with them on the cell's own k-points. In our tests on small cells of metals, the k-points left errors of up to 4 meV per atom in the mixing energy.", "The structure is the supercell's average, in Au's symmetry, and the atoms lie up to 0.15 Å from its sites. A learned potential took the relaxation's first steps, and DFT finished it."]}, "run_times": {"this_property": ["r²SCAN single point, 11 runs: from 1 s (1 atom, 14×14×14 k-mesh, light settings) to 35 s (1 atom, 6,300 k-points) on 4 vCPUs, summing to 88 s.", "r²SCAN single point (63 atoms, 100 k-points): 48 min on 16 vCPUs (AMD EPYC).", "r²SCAN relaxation, 7 runs (1 atom): from 1 s (14×14×14 k-mesh, 2 steps) to 22 s (12×12×12 k-mesh, spin-polarised, 9 steps) on 4 vCPUs, summing to 64 s.", "r²SCAN relaxation (63 atoms, 48 k-points, 6 steps): 96 min on 16 vCPUs (AMD EPYC).", "r²SCAN single point with band energies, 2 runs (1 atom): 2 s (14×14×14 k-mesh, bands at 332 k-points) and 3 s (15×15×15 k-mesh, bands at 413 k-points) on 4 vCPUs.", "r²SCAN single point with density of states (1 atom, 20×20×20 k-mesh): 2 s on 4 vCPUs (Intel Xeon).", "r²SCAN+SOC single point with density of states (1 atom, 20×20×20 k-mesh): 10 s on 4 vCPUs (Intel Xeon).", "The learned potential PET-MAD, first guess at the structure, which DFT may not use (1 atom): 11 s on 4 vCPUs (AMD EPYC).", "The learned potential PET-MAD, relaxations of the shaken end members, with the choice of their supercell (63 atoms): 40 s on 4 vCPUs (AMD EPYC).", "icet and the learned potential PET-MAD, search for a special quasirandom structure, and its relaxation to start DFT from (63 atoms): 39 s on 4 vCPUs (AMD EPYC).", "Together these used 39 vCPU-hours.", "Of these, the runs added for a random alloy's supercell used 39 vCPU-hours.", "Its runs, timed or not, include those on its pure end members."]}}